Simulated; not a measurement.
{"formula": "Hg3Se2Br2", "space_group": "C2/m", "property": "an insulator's gap by GW with its levels iterated, and r²SCAN's screening held", "method": {"name": "evGW₀, starting from the crystal as relaxed in r²SCAN+rVV10", "program": "VASP 6.6.1; our DFT code", "as_run": ["evGW₀, by VASP on top of our DFT code's G₀W₀, on the structure that r²SCAN+rVV10 relaxed in our DFT code, without spin–orbit coupling or phonons. The levels in G are iterated, while the orbitals and the screening stay r²SCAN's."], "by_quantity": ["band gap, least direct gap: evGW₀"], "in_general": "The quasiparticle levels are put back into the Green's function until they reproduce themselves, while the orbitals and the screening stay r²SCAN's. That suits s and p semiconductors, and fails where r²SCAN's bands are poor. Spin–orbit coupling and phonons are left out. On nine simple solids it missed measured gaps, with phonons' effect removed, by 0.1 eV on average and 0.4 at worst. Our DFT code calculates the first step and VASP the further cycles. Our own scripts extrapolate the first step in plane waves and k-points, add the cycles' change, and interpolate onto denser bands."}, "notes": ["evGW₀, by VASP on top of our DFT code's G₀W₀, on the structure that r²SCAN+rVV10 relaxed in our DFT code, without spin–orbit coupling or phonons. The levels in G are iterated, while the orbitals and the screening stay r²SCAN's.", "Convergence: the first step is our DFT code's, extrapolated in its k-mesh and basis, with a remainder that is fitted to higher cutoffs in small cells. What the cycles add to it is VASP's, on 1 k-points with the screening cut off at 100 eV. The numerical error is about ±0.12 eV, its largest part from the cycles' k-mesh."], "values": {"band_gap_by_evGW₀_in_eV": 2.86, "least_direct_gap_by_evGW₀_in_eV": 2.98}, "structure": {"cell": {"a": 17.515, "b": 9.339, "c": 9.889, "beta": 90.53}, "sites": [["Hg", "4e", 0.25, 0.25, 0], ["Hg", "4g", 0, 0.2382, 0], ["Hg", "4i", 0.2262, 0, 0.2842], ["Hg", "4i", 0.4723, 0, 0.7263], ["Hg", "8j", 0.1231, 0.224, 0.7044], ["Se", "8j", 0.0202, 0.232, 0.2535], ["Se", "8j", 0.2334, 0.268, 0.2538], ["Br", "4i", 0.1173, 0, 0.5057], ["Br", "4i", 0.1272, 0, 0.9764], ["Br", "4i", 0.3762, 0, 0.4718], ["Br", "4i", 0.3768, 0, 0.0259]], "relaxed_in": "r²SCAN+rVV10", "starting_structure": "a measured one from the Crystallography Open Database"}, "notes_on_the_results": {"notes": ["Band gap by evGW₀: 2.86 eV, indirect, from the zone-boundary point k = (1, 0, 0) to Γ. The least direct gap is 2.98 eV, at Γ. Here k is in the reciprocal axes of the conventional cell.", "Between the two edge states r²SCAN gives a gap of 1.78 eV, one step of GW from it gives 2.70 and evGW₀ gives 2.86.", "One step keeps only the share Z of the correction, 0.77 at the top and 0.80 at the bottom, and iterating the levels restores part of the rest.", "Spin–orbit coupling narrows r²SCAN's gap by 0.05 eV, which isn't included."], "on_the_method": {"caveats": ["The numerical error is about ±0.12 eV, its largest part from the cycles' k-mesh."], "uncertainty_of_the_calculation": {"band gap": "0.12 eV"}}}, "run_times": {"this_calculation": ["Our DFT code, G₀W₀@r²SCAN quasiparticle energies with their ground state, 3 runs (28 atoms): from 44 s (1 k-point, 2,228 bands, 105 eV screening cutoff) to 89 s (4 k-points, 2,048 bands, 100 eV screening cutoff) on 16 vCPUs, summing to 3.3 min.", "Our DFT code, G₀W₀@r²SCAN quasiparticle energies with their ground state, 2 runs (28 atoms): 2.4 min (2×2×2 k-mesh, 2,048 bands, 100 eV screening cutoff) and 3.5 min (1 k-point, 7,951 bands, 260 eV screening cutoff) on 60 vCPUs (AMD EPYC).", "Our DFT code, G₀W₀@r²SCAN quasiparticle energies with their ground state (28 atoms, 1 k-point, 2,048 bands, 100 eV screening cutoff): 48 s on 4 vCPUs (AMD EPYC).", "Our DFT code, r²SCAN single point (28 atoms, 18 k-points): 31 s on 4 vCPUs (AMD EPYC).", "Our DFT code, r²SCAN single point (28 atoms, 50 k-points): 51 s on 16 vCPUs (Intel Xeon).", "Our DFT code, r²SCAN single point with band energies, 2 runs (28 atoms, 18 k-points): 18 s (bands at 10 k-points) and 29 s (bands at 51 k-points) on 16 vCPUs.", "Our DFT code, r²SCAN+SOC single point with band energies (28 atoms, 18 k-points, with a search for the band edges over many further k-points): 54 s on 16 vCPUs (AMD EPYC)."]}}